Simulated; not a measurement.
{"formula": "PrRu4P12", "space_group": "Im-3", "property": "relaxed structure and ground state", "method": {"name": "r²SCAN", "program": "VASP 6.6.1", "in_general": "The crystal is relaxed with density functional theory in VASP, a plane-wave PAW code, using r²SCAN, a meta-GGA functional, with spin. DFT starts from a learned potential's guess (PET-MAD or PET-OMat) where that lies near the starting structure, and from the starting structure too where the guess goes far. A few collinear magnetic orders are tried wherever a moment survives, and the relaxation keeps the starting symmetry unless such an order lowers it. All this is at 0 K, for perfectly ordered crystals, without zero-point energy, spin–orbit coupling, a Hubbard U or long-range dispersion forces. VASP gives the energies, forces and stresses, and our own optimiser moves the atoms and the cell, with the stress corrected for the finite cutoff.", "caveats": ["Holding 4f in the core leaves false steps in formation energy. Beyond La's own error against measurement, our sesquioxides in plain r²SCAN are bound too weakly by 0.4 eV for each Pr, 0.2 for Nd and 0.1 for Sm, Gd or Lu, and too strongly by 0.1 for Tb to Er and 0.25 for Tm.", "The steps are smaller in halides and alloys. The energy above competing phases mostly cancels these steps. A frozen 4f shell overstates the lanthanides' contraction. In our r²SCAN tests against measured cells, insulators' volumes were typically 2% too large with Pr or Nd and 1 to 2% too small with Dy to Tm, against 0.5% too large with Y, La or Lu.", "Our PAW files hold the 4f electrons of Pr in the core, as those of a trivalent ion, so its 4f moments and levels are left out unless a method treats that shell by name."]}, "notes": ["Pr is calculated as trivalent, with its 4f electrons held in the core, so their moment and levels are left out.", "Holding 4f in the core leaves false steps in formation energy. Beyond La's own error against measurement, our sesquioxides in plain r²SCAN are bound too weakly by 0.4 eV for each Pr, 0.2 for Nd and 0.1 for Sm, Gd or Lu, and too strongly by 0.1 for Tb to Er and 0.25 for Tm. The steps are smaller in halides and alloys. The energy above competing phases mostly cancels these steps. A frozen 4f shell overstates the lanthanides' contraction. In our r²SCAN tests against measured cells, insulators' volumes were typically 2% too large with Pr or Nd and 1 to 2% too small with Dy to Tm, against 0.5% too large with Y, La or Lu."], "structure": {"cell": {"a": 8.076}, "sites": [["Pr", "2a", 0, 0, 0], ["Ru", "8c", 0.25, 0.25, 0.25], ["P", "24g", 0, 0.1434, 0.3581]], "relaxed_in": "r²SCAN", "starting_structure": "a calculated one from the Materials Project", "before_relaxation": {"space_group": "Im-3", "cell": {"a": 8.072}, "sites": [["Pr", "2a", 0, 0, 0], ["Ru", "8c", 0.25, 0.25, 0.25], ["P", "24g", 0, 0.1434, 0.3584]]}}, "values": {"volume_Å3_per_atom": 15.49, "density_g_per_cm3": 5.78, "formation_energy_eV_per_atom": -0.742, "band_gap_eV": 0.0, "magnetic_order_without_4f_moments": "none"}, "notes_on_the_results": {"notes": ["Relaxed PrRu₄P₁₂: space group Im-3, 17 atoms in the primitive cell, 15.49 Å³ per atom, 5.78 g/cm³", "Neighbours: Pr has 12 P at 3.12 Å and 8 Ru at 3.50 Å. Ru has 6 P at 2.36 Å and 2 Pr at 3.50 Å [RuP₆ octahedron, angles 82 to 98°]. P has 2 P at 2.29 and 2.32 Å, 2 Ru at 2.36 Å and 1 Pr at 3.12 Å.", "Formation energy: −0.742 eV per atom, from double hcp Pr (space group P6_3/mmc), hcp Ru (space group P6_3/mmc) and black P (space group Cmce; measured enthalpies usually start from red P or else from white P, which lies higher).", "Magnetism: no moments survive from a start with parallel spins. Pr's 4f moment is left out, since its 4f electrons are held in the core.", "Band gap (r²SCAN): none, so it is a metal. The density of states at the Fermi level, averaged over about 0.1 eV, is 0.25 per eV per atom."]}, "run_times": {"this_calculation": ["The learned potential PET-OMat, first guess at the structure, which DFT may not use (17 atoms): 8 s on 4 vCPUs (AMD EPYC).", "VASP, r²SCAN single point, 2 runs (17 atoms): 1.9 min (3×3×3 k-mesh, spin-polarised, light settings) and 4.6 min (6×6×6 k-mesh) on 4 vCPUs (Intel Xeon).", "The learned potential PET-OMat, finite-difference Hessian to precondition DFT's relaxation (17 atoms): 19 s on 4 vCPUs (AMD EPYC).", "VASP, r²SCAN relaxation (17 atoms, 5×5×5 k-mesh, 2 steps): 2.4 min on 16 vCPUs (AMD EPYC).", "VASP, r²SCAN single point with band energies (17 atoms, 6×6×6 k-mesh, bands at 35 k-points): 2.4 min on 16 vCPUs (AMD EPYC).", "Together these used 1.7 vCPU-hours."]}}